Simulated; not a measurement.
{"formula": "MgTiNi2", "space_group": "P4/mmm", "property": "Bader charges", "method": {"name": "r²SCAN, with Bader's analysis of the density", "program": "our DFT code", "known_error": "In our tests on over 100 crystals, our DFT code's and VASP's mean charges of an element differed by 0.01 e in the median, and by about 0.3 e at most, in perchlorates, where our DFT code's match a calculation with all the electrons."}, "notes": ["A Bader charge is not an oxidation state: in a salt it's usually smaller, and in an alloy it also counts how the atoms share the space.", "Our own script averages the atoms' charges, and gives any maximum of the density on a bond between two like atoms of a non-metal or metalloid to those atoms.", "Electrons between the atoms, as in an electride, count as an atom's unless the density has a maximum there."], "caution": "The crystal's structure or ground state is in some doubt; see the notes after the results.", "structure": {"cell": {"a": 2.988, "c": 6.196}, "sites": [["Mg", "1a", 0, 0, 0], ["Ti", "1b", 0, 0, 0.5], ["Ni", "2h", 0.5, 0.5, 0.282]], "relaxed_in": "r²SCAN", "starting_structure": "a calculated one from the Alexandria database"}, "values": {"mean_charges_e": {"Mg": 1.55, "Ti": 1.38, "Ni": -1.46}, "mean_basin_volumes_Å3": {"Mg": 5.8, "Ti": 9.6, "Ni": 19.9}}, "ground_state": {"method": "r²SCAN", "program": "our DFT code", "energy_above_hull_meV_per_atom": 38, "magnetic_order": "none"}, "notes_on_the_results": {"notes": ["The remaining notes are on the crystal's structure and ground state.", "Learned potentials relaxed some other structures of this formula and put them higher, and DFT didn't calculate them, so one may still be lower."]}, "run_times": {"this_property": ["Our DFT code, r²SCAN single point with Bader charges (4 atoms, 3,872 k-points): 21 s on 4 vCPUs (AMD EPYC)."]}}